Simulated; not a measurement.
{"formula": "BaAc2ZnO5", "space_group": "I4/mcm", "property": "effective masses", "method": {"name": "r²SCAN without spin–orbit coupling or phonons, as the bare bands' conductivity masses, averaged over each edge's carriers at 300 K", "program": "The DFT code and BoltzTraP2 26.3.1", "known_error": "In our tests against HSE06 with spin–orbit coupling, r²SCAN's mean masses were 8% off for the electrons of 12 semiconductors and 13% off for the holes of nine, which were mostly too light."}, "notes": ["A carrier's mass is the harmonic mean over directions.", "The distance to the next band is the least at one k-point, among the states within 0.1 eV of the edge.", "Spin–orbit coupling on its heavy atoms can change the masses markedly.", "Coordinates of k are in the reciprocal axes of the conventional cell.", "The remaining notes are on the crystal's structure and ground state.", "The gap in r²SCAN is typically 20 to 30% too narrow, by our tests."], "values": {"electron_mass_mₑ": 0.83, "electron_masses_by_direction_mₑ": {"in the ab plane": 0.63, "along c": 2.2}, "electron_density_of_states_mass_mₑ": 0.97, "effective_density_of_conduction_states_at_300_K_per_cm3": 2.4e+19, "conduction_bottom_at": "zone-boundary point k = (0, 0, 1)", "distance_to_the_next_conduction_band_eV": 0.83, "hole_mass_mₑ": 1.5, "hole_masses_by_direction_mₑ": {"in the ab plane": 1.5, "along c": 1.5}, "hole_density_of_states_mass_mₑ": 2.5, "effective_density_of_valence_states_at_300_K_per_cm3": 9.8e+19, "valence_top_at": "Γ", "distance_to_the_next_valence_band_eV": 0.0}, "structure": {"cell": {"a": 7.132, "c": 11.664}, "sites": [["Ba", "4a", 0, 0, 0.25], ["Zn", "4b", 0, 0.5, 0.25], ["Ac", "8h", 0.1738, 0.6738, 0], ["O", "4c", 0, 0, 0], ["O", "16l", 0.1437, 0.6437, 0.3635]], "relaxed_in": "r²SCAN", "starting_structure": "a calculated one from the Alexandria database"}, "ground_state": {"method": "r²SCAN", "program": "dft", "energy_above_hull_meV_per_atom": 0, "magnetic_order": "none"}, "notes_on_the_results": {"notes": ["Two bands meet at the valence top, to within 5 meV."]}, "run_times": {"this_property": ["r²SCAN single point with band energies, 2 runs (18 atoms, 32 k-points): 22 s (bands at 7 k-points) and 33 s (bands at 27 k-points) on 4 vCPUs (Intel Xeon).", "r²SCAN single point with band energies, 4 runs (18 atoms, 32 k-points): from 18 s (bands at 156 k-points) to 60 s (bands at 320 k-points) on 16 vCPUs, summing to 2.5 min.", "BoltzTraP2, band interpolation and Boltzmann transport (18 atoms, 8 bands, 328 irreducible k-points): 10 s on 4 vCPUs (AMD EPYC).", "Together these used 44 vCPU-minutes."]}}